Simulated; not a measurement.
{"material": "amorphous SiO₂/largely crystalline HfO₂ with an oxide layer of 50% Ca and 50% Ce, at 10.9×10¹⁴ cations/cm²", "family": "thinner and thicker dipole layers between amorphous silica and largely crystalline hafnia", "design": {"dopant": "Ca", "codopant": "Ce", "share": 50, "cations": 12}, "added_cations_1e14_per_cm2": {"Ca": 5.44, "Ce": 5.44}, "method": "Learned potentials made this structure. NEP89 quenched the two films, and PET-MAD relaxed them, and then, with every mass set to 25 u, melted the middle of the stack at 5000 K, held it at 3200 K for 4.5 ps, cooled it to 1400 K in 9 ps and then to 100 K, and relaxed it. r²SCAN at 500 eV (PAW, Γ point, dipole correction) then relaxed it for up to 12 steps, towards 0.12 eV/Å. Atoms tagged 0 stayed where the potentials put them, and those tagged 2 moved as one body. The undoped stacks' and crystalline oxides' values were calculated beforehand in the DFT code, with the same PAW files. A threshold shift is the vacuum step of a blank, which is the same stack with a layer of HfO₂, less this stack's. The blank's layer has as many cations as this one. What HSE06 adds to the blank is taken from a blank with eight. No cell was tested for whether bonds still join the silica to the hafnia.", "check_against_measurements": "At this dose the method failed its check. With La, Al and Y, mean shifts from the blank were 0.37 V off, where predicting no shift gives 0.29, though the three came out in the measured order. From the stack with no layer, which wasn't the check's zero, they were 0.20 V off. The measured values were interpolated or scaled from other doses, and the other elements and quantities are unchecked at this one. No measured shift was compared for Ca. No measured shift was compared for Ce.", "limits": "There is no silicon channel, gate metal or fixed charge, and the layer was put at the interface by hand. The potentials have no explicit long-range electrostatics. PET-MAD's energies favour large dipoles more than r²SCAN's do, so it probably exaggerates differences between layers. The slab's free faces can set its gap. The melt's height is fixed by an assumed volume for each oxide, which the added thickness mostly repeats.", "note": "This is one small glass. Its step scatters from glass to glass by 0.6 to 1.2 V, depending on the layer, so only the mean of many is a prediction. A state's shares are as the DFT code divides it among the atoms, and another division would give other shares.", "zero_of_the_shifts": "The blank only adds HfO₂ to HfO₂, which should shift nothing, yet its vacuum step lies 0.41 ± 0.05 V from that of the stack with no layer, for an unknown cause. So the zero of these shifts is unsure by about that much, and those from the blank were mostly more negative than the measured ones.", "threshold_shift_of_all_cells_V": {"mean": -0.842, "standard_error": 0.06, "cells": 122, "mean_from_the_stack_with_no_layer": -0.416}, "r2SCAN": {"vacuum_step_hafnia_less_silica_eV": -0.065, "slab_gap_eV": 0.46, "highest_filled_state_shares": {"Si": 0.0, "O": 0.95, "Hf": 0.04, "Ce": 0.0, "Ca": 0.0}, "lowest_empty_state_shares": {"Si": 0.0, "O": 0.03, "Hf": 0.0, "Ce": 0.96, "Ca": 0.0}, "threshold_shift_V": -1.928, "largest_force_left_eV_per_angstrom": 0.283, "dopants": {"Ca": {"effective_coordination_number": 5.08, "oxygen_bond_angstrom": 2.377, "share_of_its_oxygens_on_Si": 0.56, "share_of_its_oxygens_on_Hf": 0.4}, "Ce": {"effective_coordination_number": 4.84, "oxygen_bond_angstrom": 2.21, "share_of_its_oxygens_on_Si": 0.35, "share_of_its_oxygens_on_Hf": 0.5}}, "Si_O_Si_bridges": 40, "oxygens_on_one_Si": 16, "O_O_bonds": 0}, "structure_from_the_learned_potentials": {"cell_angstrom": [10.5, 10.5, 30.0], "elements": "Si Si Si O O Si O Si O O O O O Si O Si O Si O O O Si O O Si O O O O O Si Si Si O Si Si O Si O O O O Si O Si O O O O O Si Si O O O Si Si O O O Si O O Si O O O O O O O O O O Hf O Hf Hf Hf O O Hf O O O O O O Hf Hf O Hf Hf O O Hf Hf O O Hf Hf Hf O O O Hf O Hf O Hf Hf O O O O O Hf O O Hf O O O O O O O O O O Hf O O O O O Hf O O Hf O O O Hf O Ce O O O Ce Ca O Ca O Ca Ce O O O O Ca O O Ce O O O Ca O O Ca O Ce Ce", "tags": "011111111000010101011101111100100011001111100111110000000001000010010111211122221121122112212122121221212111221211121122111121211211222121222221111111111111111111111111111111", "positions_angstrom": [[6.223, 4.49, 6.437], [5.271, 4.265, 9.213], [2.384, 4.93, 12.691], [3.753, 4.698, 8.723], [6.966, 6.232, 13.701], [4.415, 9.496, 14.164], [1.122, 4.894, 9.062], [0.809, 6.276, 14.773], [5.012, 0.481, 14.475], [4.187, 0.811, 5.786], [7.568, 8.087, 5.888], [6.368, 3.982, 7.965], [7.666, 4.291, 5.689], [6.868, 7.753, 14.305], [9.73, 7.758, 7.369], [9.055, 2.305, 10.734], [4.166, 2.169, 7.981], [7.588, 2.456, 13.238], [9.373, 4.705, 7.623], [3.746, 4.193, 13.187], [8.315, 1.527, 9.483], [4.108, 9.418, 10.958], [4.89, 8.663, 6.241], [4.27, 9.61, 12.533], [7.827, 9.988, 12.233], [5.728, 5.723, 9.91], [7.563, 7.238, 10.609], [1.065, 4.016, 12.763], [3.679, 10.112, 8.08], [10.27, 10.38, 7.097], [7.497, 0.151, 9.268], [9.988, 9.17, 8.111], [6.169, 7.696, 6.697], [6.127, 0.39, 8.262], [6.188, 7.277, 9.786], [2.552, 5.434, 9.527], [9.416, 6.224, 5.34], [9.2, 7.764, 5.834], [2.735, 5.377, 11.149], [3.025, 9.516, 14.966], [7.181, 8.706, 12.983], [9.32, 9.388, 11.986], [1.608, 8.1, 9.854], [8.571, 9.499, 8.788], [10.389, 3.931, 8.636], [7.931, 2.987, 11.709], [9.688, 3.602, 10.015], [5.238, 3.268, 10.458], [0.488, 7.47, 10.817], [6.109, 3.002, 13.515], [9.216, 4.729, 5.993], [3.746, 9.859, 6.46], [6.428, 7.874, 8.321], [5.076, 3.48, 5.831], [2.205, 9.547, 5.919], [0.645, 10.102, 5.764], [0.906, 2.618, 6.094], [0.977, 9.071, 8.731], [0.717, 1.18, 5.292], [2.585, 7.023, 9.159], [3.995, 2.358, 6.36], [5.842, 6.102, 6.399], [2.51, 2.918, 5.968], [4.596, 0.791, 8.743], [4.361, 0.458, 10.343], [0.59, 2.769, 7.714], [10.373, 3.712, 5.417], [2.517, 9.111, 10.791], [10.183, 8.895, 5.068], [5.315, 8.214, 14.618], [10.101, 1.438, 11.58], [7.973, 7.938, 15.457], [9.768, 4.694, 23.109], [9.912, 0.92, 19.302], [8.024, 4.831, 19.237], [4.538, 8.605, 20.988], [1.019, 0.559, 23.402], [6.268, 8.468, 24.499], [2.764, 3.221, 24.502], [6.268, 9.942, 23.11], [2.338, 2.285, 15.877], [9.782, 2.244, 20.828], [6.267, 1.969, 22.917], [1.03, 0.778, 21.291], [8.056, 0.837, 21.211], [4.516, 1.925, 24.874], [1.018, 1.93, 24.875], [4.48, 0.831, 21.17], [6.247, 2.299, 20.725], [9.768, 3.223, 24.502], [2.769, 9.944, 23.116], [9.693, 7.438, 20.787], [6.265, 3.22, 24.501], [0.971, 8.535, 21.034], [1.018, 7.178, 24.875], [9.771, 8.472, 24.503], [4.597, 10.045, 19.5], [2.768, 1.972, 22.916], [6.324, 0.941, 19.23], [4.517, 0.558, 23.401], [4.515, 5.806, 23.395], [8.005, 10.07, 19.511], [6.271, 7.218, 22.912], [4.504, 6.118, 21.174], [8.014, 1.925, 24.873], [0.996, 9.966, 19.617], [9.796, 6.048, 19.294], [2.748, 2.248, 20.792], [8.019, 7.175, 24.868], [1.017, 5.811, 23.399], [6.297, 7.439, 20.771], [1.014, 4.372, 24.928], [8.032, 4.41, 17.316], [1.038, 3.382, 21.163], [5.084, 2.406, 16.518], [4.516, 4.366, 24.923], [0.98, 4.892, 19.73], [0.998, 6.076, 21.341], [9.774, 1.974, 22.918], [2.768, 8.47, 24.502], [7.659, 0.811, 13.142], [8.216, 10.411, 17.38], [4.242, 5.555, 17.111], [8.082, 3.37, 20.789], [8.016, 4.367, 24.924], [8.033, 6.096, 21.264], [9.77, 9.944, 23.115], [8.042, 8.624, 21.006], [10.082, 3.49, 19.063], [6.267, 4.692, 23.109], [2.806, 7.474, 20.811], [6.461, 6.17, 19.205], [4.519, 7.173, 24.868], [2.766, 7.221, 22.915], [9.778, 7.224, 22.916], [2.527, 0.988, 19.208], [8.016, 5.806, 23.397], [9.734, 8.843, 19.098], [2.764, 4.694, 23.113], [8.017, 0.556, 23.402], [4.52, 9.615, 24.926], [8.016, 9.616, 24.927], [1.02, 9.62, 24.932], [3.901, 0.941, 16.11], [5.021, 8.217, 10.439], [9.697, 9.405, 16.43], [4.443, 3.34, 20.796], [9.99, 6.553, 13.801], [2.766, 8.892, 19.25], [0.451, 2.675, 14.378], [2.753, 8.282, 16.962], [8.672, 3.116, 14.235], [5.81, 4.823, 12.199], [2.141, 1.366, 12.99], [8.522, 5.297, 15.41], [0.904, 10.33, 12.635], [10.467, 0.126, 14.389], [0.485, 4.805, 15.419], [7.049, 10.214, 10.794], [2.13, 6.186, 13.758], [4.348, 1.96, 12.419], [2.506, 6.223, 19.24], [10.075, 2.042, 16.289], [9.168, 7.096, 11.948], [0.865, 7.484, 15.845], [6.297, 8.924, 19.256], [2.397, 3.566, 18.958], [7.185, 2.235, 17.278], [0.981, 10.136, 17.42], [6.31, 3.538, 19.069], [4.101, 4.111, 15.493], [4.272, 10.1, 17.461], [0.95, 2.113, 17.757], [4.498, 4.914, 19.003]]}, "structure_after_r2SCAN": {"cell_angstrom": [10.5, 10.5, 30.0], "elements": "Si Si Si O O Si O Si O O O O O Si O Si O Si O O O Si O O Si O O O O O Si Si Si O Si Si O Si O O O O Si O Si O O O O O Si Si O O O Si Si O O O Si O O Si O O O O O O O O O O Hf O Hf Hf Hf O O Hf O O O O O O Hf Hf O Hf Hf O O Hf Hf O O Hf Hf Hf O O O Hf O Hf O Hf Hf O O O O O Hf O O Hf O O O O O O O O O O Hf O O O O O Hf O O Hf O O O Hf O Ce O O O Ce Ca O Ca O Ca Ce O O O O Ca O O Ce O O O Ca O O Ca O Ce Ce", "tags": "011111111000010101011101111100100011001111100111110000000001000010010111211122221121122112212122121221212111221211121122111121211211222121222221111111111111111111111111111111", "positions_angstrom": [[6.223, 4.49, 6.437], [5.258, 4.286, 9.201], [2.235, 4.959, 12.555], [3.78, 4.765, 8.623], [6.809, 6.362, 13.507], [4.294, 9.592, 14.106], [1.133, 4.897, 9.041], [0.729, 6.314, 14.64], [4.732, 0.607, 14.506], [4.187, 0.811, 5.786], [7.568, 8.087, 5.888], [6.368, 3.982, 7.965], [7.666, 4.291, 5.689], [6.749, 7.844, 14.197], [9.73, 7.758, 7.369], [9.024, 2.267, 10.64], [4.166, 2.169, 7.981], [7.464, 2.546, 12.979], [9.373, 4.705, 7.623], [3.473, 4.156, 13.228], [8.446, 1.506, 9.294], [4.136, 9.455, 10.934], [4.89, 8.663, 6.241], [4.359, 9.736, 12.476], [7.881, 10.102, 12.228], [5.734, 5.738, 9.915], [7.576, 7.313, 10.554], [0.877, 4.12, 12.479], [3.679, 10.112, 8.08], [10.27, 10.38, 7.097], [7.525, 0.184, 9.226], [9.988, 9.17, 8.111], [6.169, 7.696, 6.697], [6.127, 0.39, 8.262], [6.176, 7.286, 9.778], [2.572, 5.454, 9.455], [9.416, 6.224, 5.34], [9.2, 7.764, 5.834], [2.827, 5.389, 11.075], [2.771, 9.449, 14.61], [7.163, 8.834, 12.944], [9.343, 9.397, 11.996], [1.622, 8.116, 9.857], [8.571, 9.499, 8.788], [10.389, 3.931, 8.636], [7.698, 2.845, 11.388], [9.71, 3.589, 10.014], [5.095, 3.315, 10.445], [0.52, 7.497, 10.853], [5.993, 3.02, 13.343], [9.216, 4.729, 5.993], [3.746, 9.859, 6.46], [6.428, 7.874, 8.321], [5.076, 3.48, 5.831], [2.205, 9.547, 5.919], [0.645, 10.102, 5.764], [0.906, 2.618, 6.094], [0.977, 9.071, 8.731], [0.717, 1.18, 5.292], [2.568, 7.046, 9.113], [3.995, 2.358, 6.36], [5.842, 6.102, 6.399], [2.51, 2.918, 5.968], [4.596, 0.791, 8.743], [4.359, 0.485, 10.323], [0.59, 2.769, 7.714], [10.373, 3.712, 5.417], [2.557, 9.1, 10.792], [10.183, 8.895, 5.068], [5.238, 8.359, 14.581], [9.964, 1.482, 11.667], [7.848, 7.905, 15.367], [9.419, 4.925, 22.757], [9.545, 1.16, 18.982], [7.674, 5.018, 18.919], [4.208, 8.827, 20.68], [0.67, 0.79, 23.05], [5.918, 8.699, 24.147], [2.414, 3.452, 24.149], [5.918, 10.173, 22.758], [1.804, 2.263, 15.572], [9.408, 2.495, 20.501], [5.918, 2.2, 22.564], [0.706, 1.022, 20.931], [7.693, 1.079, 20.859], [4.166, 2.156, 24.522], [0.668, 2.161, 24.522], [4.126, 1.07, 20.829], [5.874, 2.519, 20.401], [9.418, 3.454, 24.149], [2.42, 10.175, 22.763], [9.357, 7.657, 20.441], [5.915, 3.451, 24.149], [0.606, 8.774, 20.695], [0.668, 7.409, 24.523], [9.421, 8.703, 24.151], [4.267, 10.242, 19.204], [2.419, 2.203, 22.564], [5.963, 1.155, 18.896], [4.168, 0.789, 23.049], [4.166, 6.037, 23.042], [7.652, 10.306, 19.187], [5.921, 7.449, 22.56], [4.151, 6.339, 20.794], [7.664, 2.156, 24.52], [0.677, 10.22, 19.289], [9.442, 6.299, 18.895], [2.387, 2.447, 20.452], [7.669, 7.406, 24.516], [0.668, 6.042, 23.046], [5.972, 7.654, 20.432], [0.664, 4.603, 24.576], [7.646, 4.524, 17.001], [0.715, 3.612, 20.711], [4.413, 2.622, 16.446], [4.167, 4.597, 24.57], [0.624, 5.155, 19.312], [0.648, 6.292, 20.962], [9.424, 2.205, 22.565], [2.419, 8.701, 24.149], [7.668, 0.904, 13.17], [7.87, 10.586, 17.074], [3.807, 5.95, 16.811], [7.707, 3.605, 20.493], [7.666, 4.598, 24.571], [7.7, 6.321, 20.895], [9.421, 10.175, 22.762], [7.724, 8.856, 20.658], [9.646, 3.754, 18.74], [5.917, 4.922, 22.757], [2.447, 7.712, 20.491], [6.109, 6.383, 18.863], [4.17, 7.404, 24.516], [2.417, 7.452, 22.562], [9.429, 7.455, 22.563], [2.187, 1.258, 18.808], [7.667, 6.037, 23.044], [9.409, 9.071, 18.73], [2.415, 4.925, 22.76], [7.668, 0.787, 23.049], [4.17, 9.846, 24.574], [7.667, 9.847, 24.575], [0.67, 9.851, 24.579], [3.426, 1.056, 15.982], [5.036, 8.234, 10.443], [9.409, 9.461, 16.326], [4.043, 3.571, 20.413], [9.849, 6.524, 13.73], [2.429, 9.142, 18.972], [0.184, 2.618, 13.958], [2.709, 8.051, 16.832], [8.574, 3.446, 13.747], [5.463, 4.905, 12.251], [2.03, 1.264, 12.888], [8.305, 5.338, 15.161], [1.05, 10.036, 12.861], [10.337, 0.07, 14.339], [0.623, 4.827, 15.28], [7.12, 10.343, 10.784], [1.973, 6.294, 13.522], [4.208, 1.993, 12.392], [2.158, 6.508, 18.876], [9.642, 2.296, 15.846], [9.118, 7.166, 11.895], [0.758, 7.546, 15.664], [5.965, 9.131, 18.937], [1.969, 3.877, 18.361], [6.618, 2.432, 16.964], [0.628, 10.416, 17.134], [5.952, 3.763, 18.765], [3.09, 4.28, 15.584], [3.962, 10.131, 17.175], [0.423, 2.364, 17.42], [4.161, 5.162, 18.707]]}, "run_times": ["melt and quench of 2 cells with the learned potential PET-MAD, 64 runs (174 atoms): 2,897 to 6,172 s each on 4 vCPUs (AMD EPYC, Intel Xeon).", "r²SCAN relaxation, 128 runs (174 atoms): 492 to 6,508 s each on 16 vCPUs (AMD EPYC, Intel Xeon).", "HSE06 single point, 3 runs (174 atoms): 1,021 to 1,399 s each on 16 vCPUs (Intel Xeon)."]}